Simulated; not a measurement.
{"material": "amorphous Si₆₈C₂₂O₁₀ at 2.239 g/cm³", "nominal_atomic_percent": {"C": 22.0, "O": 10.0, "Si": 68.0}, "how_its_cells_were_made": "Learned potentials (NEPs) cooled 6 melts of about 100 atoms (starting temperature 3000 to 3600 K) at 6.6 to 32 K/ps, at the stated density. Of several coolings of each, the amorphous one of lowest energy was annealed by the learned potential PET-MAD. The amorphous ones were 6 from the NEP fitted to PBEsol. VASP, in r²SCAN+rVV10 without spin, then relaxed each glass's atoms at 0 K. Springs hindered gas molecules from forming while it was hot, and O from bonding to C or H. The density is an input. So fast a quench leaves far more dangling bonds than a real film has, and the composition may really crystallise or unmix.", "cell": "Number 5 of 6. One cell's values scatter about the glass's.", "atoms_in_the_cell": {"C": 22, "O": 10, "Si": 68}, "structure": {"method": "A learned potential's quench, last relaxed in r²SCAN+rVV10 by our DFT code.", "cubic_cell_side_angstrom": 12.007, "positions_angstrom": {"C": [[5.69, 2.49, 1.77], [10.43, 10.92, 9.31], [7.6, 9.8, 3.88], [5.99, 4.16, 4.45], [11.94, 5.64, 5.32], [7.21, 6.81, 3.87], [10.81, 5.1, 0.27], [0.66, 4.02, 7.84], [6.45, 5.8, 6.59], [8.99, 4.67, 5.13], [10.67, 8.16, 0.3], [9.38, 7.07, 6.3], [9.47, 1.09, 7.23], [4.75, 7.61, 4.29], [10.05, 7.14, 3.14], [9.7, 10.1, 6.28], [0.16, 8.59, 7.77], [11.75, 8.67, 5.0], [8.3, 2.17, 9.54], [8.14, 6.51, 0.82], [6.86, 8.73, 6.39], [1.43, 6.75, 0.06]], "O": [[6.45, 0.8, 7.58], [0.56, 9.19, 10.54], [7.47, 3.09, 6.93], [3.68, 5.73, 10.65], [0.94, 7.01, 2.9], [3.94, 10.11, 4.97], [1.32, 9.49, 0.93], [3.58, 8.41, 10.9], [2.77, 5.25, 2.22], [3.32, 7.73, 1.83]], "Si": [[5.27, 5.94, 8.09], [2.32, 1.07, 7.04], [11.33, 11.77, 1.6], [10.1, 7.73, 10.52], [5.77, 5.95, 4.79], [10.53, 5.52, 10.42], [6.35, 2.27, 11.93], [10.19, 5.4, 6.34], [4.48, 9.83, 11.1], [9.84, 9.83, 0.79], [4.96, 10.19, 1.49], [8.08, 6.15, 11.05], [11.75, 7.14, 4.02], [10.83, 4.26, 8.35], [8.02, 3.61, 10.81], [8.63, 3.02, 2.37], [0.29, 3.92, 4.35], [7.21, 4.24, 5.81], [4.64, 11.53, 4.48], [6.53, 11.06, 2.98], [10.05, 2.08, 8.78], [10.45, 1.29, 0.03], [10.61, 8.44, 6.51], [10.62, 10.1, 4.57], [6.44, 4.01, 2.71], [1.12, 9.27, 6.09], [6.52, 8.37, 4.56], [9.78, 3.5, 0.38], [0.64, 2.63, 6.43], [6.57, 9.51, 9.81], [5.65, 9.55, 7.61], [0.66, 11.6, 6.3], [10.5, 1.68, 5.75], [8.26, 0.92, 11.03], [8.89, 6.42, 4.42], [3.87, 7.88, 7.57], [7.88, 10.2, 5.79], [7.76, 1.74, 7.77], [11.43, 9.31, 9.33], [7.65, 7.19, 7.09], [0.69, 4.91, 11.98], [11.34, 0.54, 9.96], [0.92, 5.62, 6.95], [3.8, 2.13, 1.5], [3.51, 8.56, 5.37], [9.21, 9.1, 3.01], [1.56, 11.15, 0.97], [9.92, 6.68, 1.27], [1.66, 7.41, 8.37], [4.14, 2.07, 11.13], [0.47, 8.4, 0.01], [11.54, 0.16, 4.15], [6.89, 7.2, 9.38], [3.81, 4.36, 9.69], [2.68, 7.04, 10.69], [1.9, 3.85, 2.08], [4.83, 7.9, 2.4], [10.34, 11.43, 7.42], [1.55, 1.08, 9.32], [3.41, 11.88, 2.32], [2.97, 11.91, 10.91], [1.55, 3.58, 9.51], [7.05, 1.29, 2.28], [8.77, 10.64, 10.52], [6.76, 6.37, 2.04], [9.92, 3.32, 4.25], [6.04, 11.62, 6.51], [2.11, 6.69, 1.8]]}}, "density": {"method": "It's an input.", "g_per_cm3": 2.24}, "pressure": {"method": "The static pressure at that density, in r²SCAN+rVV10 by our DFT code.", "known_error": "It was within 1.5 GPa of VASP's in 19 films. It depends on the quench, and isn't a prediction of a deposited film's stress.", "gpa": -5.2}, "thermal_conductivity": {"method": "Calculated by the harmonic theory of Allen and Feldman, in r²SCAN+rVV10 without spin, by our plane-wave PAW DFT code. That relaxed the cell's atoms again at its volume, to 0.003 eV/Å, and found its force constants by perturbation theory, at 500 eV and the k-point (¼, ¼, ¼). They were interpolated to 4×4×4 wavevectors, with the long-ranged forces of the Born charges. A mode's diffusivity sums its couplings to the others by the heat flux, and we gave that sum's delta function a Gaussian's standard deviation of 1.2 meV, which is four spacings of the lower half of the modes. The modes have Bose–Einstein statistics, and the structure is frozen at every temperature. Anharmonicity, the long free paths of sound waves, any electrons' heat and a film's interfaces are left out.", "known_error": "It failed its check, and can read far too low. For 17 films of silicon nitride, silicon and carbon at room temperature, it gave a median 0.7 of the measured value, and 0.4 to 1.0 for eight in ten. It told them apart no better than one constant does. Hydrogenated silicon came out at a third of the measured value, and a bulk diamond-like carbon at under a tenth. Three carbon films read 0.8 to 1.5 at room temperature, and 0.4 to 0.9 at 100 K.", "cautions": ["Some of these results are doubtful; see the notes after them."], "at_300_k_w_per_m_k": 0.666, "along_x_y_and_z_at_300_k_w_per_m_k": [0.585, 0.74, 0.672], "by_temperature_w_per_m_k": {"100 K": 0.367, "150 K": 0.503, "200 K": 0.584, "250 K": 0.634, "300 K": 0.666, "400 K": 0.703, "500 K": 0.722, "600 K": 0.733}, "notes_on_the_results": {"cautions": ["In this cell, halving or doubling the Gaussian changes the value at 100 K by 14%."]}}, "dielectric_response": {"method": "Perturbation theory in r²SCAN+rVV10 by our DFT code, on a shifted 2×2×2 mesh, with the ions' part from the harmonic modes at Γ. One soft mode can dominate that part in a cell.", "known_error": "These weren't checked against measurements, and defect levels in a quenched cell's gap can inflate them. In 16 cells the electronic constant was a median 7% above that of a method in VASP, and the static one 11%.", "electronic_dielectric_constant": 12.6, "static_dielectric_constant": 15.6, "mean_born_charges_e": {"C": -2.85, "O": -2.67, "Si": 1.32}}, "notes_on_the_results": {"remarks": ["The cells that count have small voids, as 2% of their volume lies over 2.5 Å from any atom."]}, "run_times": ["r²SCAN+rVV10 relaxation, perturbation theory with a field and Allen–Feldman sums in our DFT code (100 atoms): 828 s on 16 vCPUs (AMD EPYC)."]}